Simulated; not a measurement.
{"formula": "CaV2O6", "space_group": "C2/m", "property": "Seebeck coefficient against doping and temperature", "of": {"carriers": "holes"}, "method": {"name": "Boltzmann equation at a constant relaxation time, on r²SCAN's bands with spin–orbit coupling", "program": "The DFT code and BoltzTraP2 26.3.1", "known_error": "In our only tests with gaps over 1 eV in r²SCAN, on three oxides and TiCoSb, whose gaps reach 2.2 eV, it fell short of all 14 measured coefficients, typically by a third."}, "notes": ["BoltzTraP2 interpolated the bands from 145 k-points that symmetry leaves distinct, and misses further points near the edges by about 1 meV.", "Each mass is that of one parabolic band with as many holes and the same conductivity or Seebeck coefficient.", "The values without an axis are for grains of all orientations side by side. In so low a symmetry the axes are the conductivity's principal ones, which are found anew at each doping and temperature.", "While one sign of carrier conducts, the coefficient depends on how the relaxation time changes with energy, and not on its length. The second set of values has scattering in proportion to the density of states, which in doped crystals missed measurements by more, nearly always falling short, and sometimes had the wrong sign.", "Doping only moves the Fermi level in the static crystal's bands, which is crude at 10²¹ per cm³. Phonon drag and polarons are left out, and whether the crystal can be so doped or so heated isn't calculated.", "The remaining notes are on the crystal's structure and ground state.", "A crystal with this formula and space group has been made, but this one began from another, predicted structure, and needn't have the same arrangement of atoms.", "In our tests on thirteen oxides of pentavalent V, the gap in r²SCAN was from 13% narrower than the measured one to 30% wider, and more often wider."], "caution": "Some of these results are doubtful; see the notes after them.", "structure": {"cell": {"a": 10.111, "b": 3.636, "c": 7.131, "beta": 103.51}, "sites": [["Ca", "2a", 0, 0, 0], ["V", "4i", 0.2362, 0, 0.6712], ["O", "4i", 0.0901, 0, 0.7282], ["O", "4i", 0.246, 0, 0.3964], ["O", "4i", 0.36, 0, 0.874]], "relaxed_in": "r²SCAN", "starting_structure": "a calculated one from the Alexandria database"}, "values": {"net_doping_per_cm3": [1e+18, 1e+19, 1e+20, 1e+21], "seebeck_coefficient_microvolt_per_K": {"300 K": [773, 575, 380, 202], "600 K": [855, 657, 459, 262], "900 K": [890, 692, 493, 295]}, "seebeck_coefficient_with_scattering_by_density_of_states_microvolt_per_K": {"300 K": [648, 450, 256, 96], "600 K": [786, 588, 391, 206], "900 K": [857, 659, 461, 269]}, "seebeck_coefficient_by_axis_microvolt_per_K": {"best conducting": {"300 K": [758, 560, 365, 189], "600 K": [845, 646, 448, 252], "900 K": [896, 698, 500, 302]}, "second": {"300 K": [775, 577, 382, 208], "600 K": [859, 661, 463, 267], "900 K": [880, 682, 483, 285]}, "third": {"300 K": [803, 605, 409, 220], "600 K": [866, 668, 470, 272], "900 K": [896, 698, 499, 301]}}, "conductivity_over_relaxation_time_1e18_per_ohm_m_s": {"300 K": [0.0052, 0.052, 0.51, 4.6], "600 K": [0.0034, 0.034, 0.34, 3.2], "900 K": [0.0027, 0.027, 0.27, 2.6]}, "conductivity_over_relaxation_time_by_axis_1e18_per_ohm_m_s": {"best conducting": {"300 K": [0.0069, 0.069, 0.68, 5.9], "600 K": [0.0041, 0.041, 0.41, 3.9], "900 K": [0.0031, 0.031, 0.31, 3.0]}, "second": {"300 K": [0.0057, 0.057, 0.56, 5.1], "600 K": [0.0039, 0.039, 0.39, 3.7], "900 K": [0.0031, 0.031, 0.31, 3.0]}, "third": {"300 K": [0.0029, 0.029, 0.29, 2.9], "600 K": [0.0022, 0.022, 0.22, 2.2], "900 K": [0.0018, 0.018, 0.18, 1.8]}}, "fermi_level_below_the_valence_band_top_eV": {"300 K": [-0.16, -0.1, -0.04, 0.03], "600 K": [-0.39, -0.27, -0.15, -0.03], "900 K": [-0.65, -0.47, -0.29, -0.1]}, "conductivity_mass_in_electron_masses": {"300 K": [5.5, 5.5, 5.5, 6.1], "600 K": [8.3, 8.3, 8.3, 8.7], "900 K": [11, 11, 11, 11]}, "seebeck_mass_in_electron_masses": {"300 K": [8.7, 8.7, 8.9, 9.8], "600 K": [8.2, 8.2, 8.2, 8.1], "900 K": [7.2, 7.2, 7.2, 7.0]}, "highest_power_factor_over_relaxation_time_1e10_W_per_m_K2_s": {"300 K": 19, "600 K": 22, "900 K": 22}, "doping_at_that_power_factor_per_cm3": {"300 K": 1e+21, "600 K": 1e+21, "900 K": 1e+21}, "seebeck_coefficient_at_that_power_factor_microvolt_per_K": {"300 K": 202, "600 K": 262, "900 K": 295}, "gap_of_these_bands_eV": 3.2}, "ground_state": {"method": "r²SCAN", "program": "dft", "energy_above_hull_meV_per_atom": 0, "magnetic_order": "none"}, "notes_on_the_results": {"notes": ["The holes are so heavy that they may hop rather than move in bands, which the calculation assumes.", "The bands have a gap of 3.20 eV, against a gap of 3.20 eV without spin–orbit coupling.", "Within 0.3 eV of their top, the valence bands have maxima at the zone-boundary point k = (1, 0, 0) (one valley), at a point near k = (0.28, 0.31, −0.32) (4 valleys, 0.06 eV lower) and at a point near k = (0.01, 0.23, −0.5) (2 valleys, 0.13 eV lower). Here k is in the reciprocal axes of the conventional cell. Valleys with a barrier of under 15 meV between them count as one.", "The highest power factor is sought among the dopings of 10¹⁷ to 10²¹ per cm³ that give the coefficient the carriers' own sign, and leave the Fermi level within 0.5 eV of the gap. At 300, 600 and 900 K it is still rising at one of those limits."]}, "run_times": {"this_property": ["r²SCAN+SOC single point with band energies, 2 runs (9 atoms, 100 k-points): 13 s (bands at 88 k-points) and 14 s (bands at 97 k-points) on 16 vCPUs (AMD EPYC).", "BoltzTraP2, band interpolation and Boltzmann transport (9 atoms, 10 bands, 145 irreducible k-points): 8 s on 4 vCPUs (AMD EPYC).", "BoltzTraP2, band interpolation and search for valleys (9 atoms, 10 bands, 145 irreducible k-points): 3 s on 4 vCPUs (AMD EPYC).", "Together these used 7.9 vCPU-minutes."]}}